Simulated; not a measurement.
{"formula": "SrMoF5", "space_group": "C2/c", "property": "orbital make-up of the electronic states", "method": {"name": "r²SCAN+U (U = 2.7 eV on Mo), with Löwdin's projections of the states", "program": "our DFT code", "known_error": "In our tests on eleven compounds of Cr to Ni, VASP's U, which acts on other orbitals than our DFT code's, gave the d states 1 to 9 points more of the valence edge, in one made the lowest empty state another band's, and moved the d states' centre up by up to 0.4 eV and the anion's p down by up to 0.6 in the five where those were compared, while another choice of orbitals often changes a share by 10 to 60% of itself."}, "notes": ["Our DFT code projects the states on free atoms' orbitals, made orthogonal by Löwdin's method, and our own script averages over energy, so counts and shares are approximate.", "A shell's centre is the mean energy of the middle 80% of its filled states, over all its element's atoms, and its marks are the means around their 10% and 90% points. Its count includes its share of the bonds, so a formally empty shell has one too.", "What a shell has below the lowest energy that is counted, as in the 2s bands of N, O and F, is left out, so its count can be short.", "Energies are from the valence-band top, and states are counted down to −12 eV. A shell may have gaps between its marks, so its centre is a mean and needn't be a level. Weight in a distant band can pull a mark far out, and the centre too.", "The U lowers the filled states of the shell that it acts on and raises the empty ones, so these figures depend on its size.", "The shares of the highest filled and the lowest empty state are means over any states that are degenerate with them. Those within 0.3 eV can differ, since a flatter band nearby can outweigh that state.", "The rest of the states lies in shells that aren't named, such as most elements' outer s, or in no orbital, as between the atoms. Most metals' empty p shells aren't projected on, so their neighbours' counts and shares take in part of that weight.", "The empty d shell of Sr is projected on for the shares, and not for the counts.", "The d shell of Sr is wide enough to take in part of the neighbours' states, so its weight in the filled states can be too high.", "The remaining notes are on the crystal's structure and ground state.", "The gap in r²SCAN+U may be too narrow, but a U on Mo or W can also open a gap in a crystal that is really a metal.", "r²SCAN+U can choose the wrong magnetic order, or give one to a crystal that really has none."], "caution": "The crystal's structure or ground state is in some doubt; see the notes after the results.", "structure": {"cell": {"a": 6.599, "b": 9.137, "c": 8.836, "beta": 125.57}, "sites": [["Sr", "4e", 0, 0.1348, 0.25], ["Mo", "4c", 0.25, 0.25, 0], ["F", "4e", 0, 0.86, 0.25], ["F", "8f", -0.0503, 0.3067, 0.0043], ["F", "8f", 0.235, 0.0666, 0.1233]], "relaxed_in": "r²SCAN+U (U = 2.7 eV on Mo)", "starting_structure": "a calculated one from the Alexandria database"}, "values": {"filled_shells": {"Mo 4d": {"electrons_per_atom": 3.8, "centre_eV": -2.56, "lower_mark_eV": -6.2, "upper_mark_eV": -0.1}, "F 2p": {"electrons_per_atom": 5.7, "centre_eV": -4.27, "lower_mark_eV": -6.0, "upper_mark_eV": -2.9}}, "shares_within_0.3_eV_of_the_valence_band_top_percent": {"Mo 4d": 65, "F 2p": 32, "Sr 4d": 1, "the rest": 2}, "shares_within_0.3_eV_of_the_conduction_band_bottom_percent": {"Mo 4d": 81, "F 2p": 8, "Sr 4d": 2, "the rest": 9}, "shares_of_the_highest_filled_state_percent": {"Mo 4d": 64, "F 2p": 33, "Sr 4d": 1, "the rest": 2}, "shares_of_the_lowest_empty_state_percent": {"Mo 4d": 82, "F 2p": 6, "Sr 4d": 3, "the rest": 8}}, "ground_state": {"method": "r²SCAN+U", "program": "our DFT code", "energy_above_hull_meV_per_atom": 51, "magnetic_order": "antiferromagnetic"}, "notes_on_the_results": {"notes": ["The remaining notes are on the crystal's structure and ground state.", "The crystal's relaxation moved far from the starting structure.", "Started from a learned potential's guess instead, DFT relaxes the crystal into another form, with space group C2/c and 13.50 Å³ per atom, which is 31 meV per atom lower, and which the energy above the hull doesn't count.", "Another structure of this formula, one built by analogy in space group C2/c too but with its atoms arranged differently, lies 26 meV per atom below the crystal."]}, "run_times": {"this_property": ["Our DFT code, r²SCAN+U single point with density of states, 2 runs (14 atoms, 100 k-points, 968-point k-mesh for the density of states, spin-polarised): 84 s each on 16 vCPUs (AMD EPYC).", "Of these, the runs added for the analysis of the shells (methods run: r²SCAN+U) used 22 vCPU-minutes.", "Of these, the runs added for the analysis of the band edges (methods run: r²SCAN+U) used 22 vCPU-minutes.", "A calculation may also rest on runs that weren't added for it."]}}